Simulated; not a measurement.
{"material": "amorphous Si₄₀Al₂₅Ge₂₂B₁₃ oxide", "family": "silicate glasses and oxynitrides", "design": {"base": "Si", "second": "Al", "second_percent": 25, "third": "Ge", "third_percent": 22, "fourth": "B", "fourth_percent": 13, "nitrogen": 0}, "nominal_atomic_percent": {"Al": 8.9, "B": 4.63, "Ge": 7.83, "O": 64.41, "Si": 14.23}, "method": "One cell of this glass, which learned potentials quenched from the melt and DFT then relaxed. One cell's values scatter about the glass's. Springs kept the hot anions from pairing. So fast a quench leaves more disorder than a real glass has, and the composition may really crystallise or unmix. VASP then calculated the cells in r²SCAN+rVV10 at one k-point, without spin. A cell counts as relaxed if no force is over 0.15 eV/Å. A learned potential proposes how the ions follow a strain or a field, and directions in which it slides are pinned. That can leave one cell's modulus a fifth too high. The moduli are Voigt's averages, an upper bound. Neighbours are counted within 1.32 times the cation's usual distance to its three nearest anions, and their means are over the cations. The mean bond length averages each kind of bond's median. The formation energy is from the elements' crystals and molecules, whose runs had their own cutoff and k-meshes, with no correction. The electrons' responses are plain r²SCAN's. The spectrum is of independent electrons on a finer mesh, with the empty bands raised by HSE06's shift. Tauc's line is fitted where α is 30,000 to 200,000 per cm, and no gap is given where it ends well below the cells' lowest transitions. The index is at 633 nm, from ε∞ in a finite field, with that spectrum's dispersion.", "check_against_measurements": {"summary": "Against measurements on dense films and bulk glasses of oxides and oxynitrides, this method's mean error, and its root-mean-square error in a change, were: density 1% low and 5% (45 cases); Young's modulus 18% low and 21% (29 cases); index 1% high and 3% (34 cases); dielectric constant κ 3% low and 37% (76 cases); Tauc gap 13% low and 23% (31 cases, and 1 with no value). Over amorphous materials of all sorts, they were 1% high and 2% for 50 bond lengths, and 1% high and 13% for 53 coordination numbers. No formation energy or thermal conductivity was compared.", "properties": {"density": {"bar": "met", "least_change_taken_as_resolved": "12%"}, "Young's modulus": {"bar": "missed, with an error in a change of 21% (23% among films), against a bar of 11% and 64% for predicting no change", "least_change_taken_as_resolved": "26%"}, "refractive index": {"bar": "missed, with an error in a change of 4.1% among films, against a bar of 3.5% and 19% for predicting no change", "least_change_taken_as_resolved": "7%"}, "dielectric constant κ": {"bar": "missed, with an error in a change of 37% (45% among films), against a bar of 15% and 90% for predicting no change", "least_change_taken_as_resolved": "57%"}, "Tauc gap": {"bar": "missed, with an error in a change of 23%, against a bar of 9% and 39% for predicting no change", "least_change_taken_as_resolved": "26%"}, "mean bond length": {"bar": "missed, with an error in a change of 2.7% among films, against a bar of 2% and 22% for predicting no change", "least_change_taken_as_resolved": "4%"}, "mean coordination number": {"bar": "missed, with an error in a change of 13% (15% among films), against a bar of 10% and 69% for predicting no change", "least_change_taken_as_resolved": "17%"}}}, "caution": "Some of these results are doubtful; see the notes after them.", "atoms_in_the_cell": {"Al": 10, "B": 4, "Ge": 8, "O": 67, "Si": 15}, "density_g_per_cm3": 2.741, "youngs_modulus_gpa": 60.21, "mean_coordination": 3.919, "mean_bond_length_angstrom": 1.664, "formation_energy_ev_per_atom": -2.637, "static_dielectric_constant": 5.078, "refractive_index": 1.555, "tauc_gap_ev": 4.928, "bulk_modulus_gpa": 36.305, "shear_modulus_gpa": 24.604, "electronic_dielectric_constant": 2.382, "hse06_gap_between_levels_at_gamma_ev": 4.652, "failures": [], "structure_from_the_learned_potential": {"cubic_cell_side_angstrom": 11.51, "positions_angstrom": {"Al": [[10.775, 10.055, 9.557], [0.371, 6.876, 10.375], [7.911, 10.654, 8.434], [0.645, 2.077, 1.507], [6.166, 7.084, 3.371], [3.94, 9.265, 7.542], [4.031, 3.616, 8.296], [9.698, 8.656, 6.949], [2.075, 6.126, 4.304], [1.68, 11.499, 8.07]], "B": [[7.798, 1.926, 4.144], [5.356, 2.362, 10.627], [8.727, 7.121, 3.579], [7.076, 11.032, 3.77]], "Ge": [[1.074, 8.385, 7.902], [2.165, 9.146, 0.816], [3.215, 2.615, 0.95], [9.53, 6.262, 1.086], [5.122, 2.443, 5.324], [4.443, 4.623, 2.92], [3.261, 6.666, 10.254], [3.719, 11.426, 10.506]], "O": [[3.149, 0.403, 8.978], [5.308, 10.747, 10.691], [11.47, 3.001, 5.521], [7.839, 9.678, 0.369], [1.998, 7.763, 11.201], [8.515, 0.792, 0.635], [4.426, 3.771, 1.319], [11.013, 6.497, 0.321], [10.701, 5.274, 6.521], [5.022, 3.19, 9.685], [1.684, 3.063, 0.037], [6.885, 2.526, 4.906], [9.7, 4.427, 4.193], [9.159, 9.729, 5.632], [2.535, 10.676, 0.006], [8.035, 0.442, 4.405], [6.234, 10.355, 4.543], [7.733, 7.1, 4.342], [9.656, 7.154, 2.708], [10.384, 10.144, 11.208], [2.994, 5.517, 2.927], [0.297, 11.28, 9.026], [0.1, 0.548, 1.059], [9.459, 9.735, 8.392], [3.587, 10.071, 4.29], [6.66, 9.504, 8.732], [4.754, 7.774, 3.983], [4.144, 5.353, 8.079], [2.234, 7.06, 8.263], [0.635, 9.477, 1.57], [4.193, 1.584, 11.313], [0.564, 5.315, 4.253], [11.074, 6.28, 8.934], [6.006, 8.151, 10.959], [4.722, 2.772, 6.937], [8.285, 7.024, 0.148], [10.394, 2.268, 7.845], [1.15, 1.083, 6.833], [4.665, 0.876, 4.745], [2.399, 3.371, 8.945], [7.886, 0.088, 6.979], [4.219, 7.745, 6.788], [3.412, 8.802, 1.958], [4.302, 3.474, 4.217], [6.557, 2.054, 11.105], [9.048, 7.094, 7.381], [9.035, 2.575, 10.21], [5.96, 5.409, 2.982], [2.704, 5.74, 5.892], [11.36, 3.607, 9.867], [4.678, 10.553, 6.684], [1.662, 5.486, 10.392], [11.417, 8.379, 6.67], [10.23, 0.715, 5.763], [7.137, 10.993, 2.445], [2.279, 1.894, 2.171], [4.153, 8.952, 9.274], [2.178, 9.759, 7.57], [9.018, 4.683, 1.638], [0.313, 8.575, 9.504], [2.104, 7.861, 4.092], [9.222, 4.557, 8.526], [7.932, 0.275, 9.689], [10.956, 3.036, 2.235], [8.519, 2.435, 3.142], [6.739, 7.983, 2.026], [9.728, 10.503, 2.112]], "Si": [[3.433, 8.595, 3.606], [3.401, 6.42, 7.136], [9.589, 3.651, 2.778], [8.025, 1.432, 10.734], [11.038, 4.526, 5.148], [7.209, 8.189, 0.537], [11.029, 10.575, 1.094], [8.342, 10.863, 1.341], [1.41, 3.885, 10.068], [11.243, 1.759, 6.538], [9.984, 3.233, 9.075], [5.604, 9.317, 9.899], [9.971, 5.862, 7.85], [4.746, 10.82, 5.121], [8.914, 11.304, 5.812]]}}, "structure_relaxed_by_dft": {"cubic_cell_side_angstrom": 11.308, "positions_angstrom": {"Al": [[10.66, 9.686, 9.323], [0.007, 6.605, 10.063], [7.663, 10.384, 8.257], [0.556, 1.67, 2.272], [6.031, 7.13, 3.386], [4.524, 9.049, 7.215], [3.965, 3.77, 8.368], [9.482, 8.41, 6.742], [2.077, 6.073, 4.23], [2.03, 11.29, 7.661]], "B": [[7.425, 1.913, 4.302], [5.223, 2.359, 10.629], [8.606, 7.162, 3.51], [6.754, 11.071, 3.495]], "Ge": [[1.177, 8.704, 7.636], [2.274, 8.85, 0.684], [3.04, 2.811, 0.916], [9.51, 6.004, 1.152], [4.867, 2.625, 5.473], [4.395, 4.558, 2.923], [2.924, 6.856, 9.457], [3.627, 11.269, 10.398]], "O": [[3.248, 0.5, 8.816], [5.034, 10.246, 10.646], [0.053, 2.978, 5.421], [7.781, 9.294, 0.183], [2.784, 7.387, 11.119], [8.34, 0.594, 0.7], [4.413, 3.8, 1.273], [11.025, 6.142, 0.4], [10.666, 5.175, 6.613], [4.833, 3.262, 9.762], [1.788, 3.331, 11.14], [6.612, 2.323, 5.254], [9.452, 4.375, 4.333], [8.981, 9.51, 5.453], [2.305, 10.358, 11.046], [7.795, 0.427, 4.293], [5.498, 0.085, 3.786], [7.617, 7.296, 4.262], [9.563, 7.008, 2.681], [10.486, 10.395, 10.852], [2.952, 5.475, 2.85], [0.601, 10.385, 8.283], [0.427, 0.109, 1.693], [9.2, 9.393, 8.308], [3.205, 10.248, 4.3], [6.143, 9.367, 8.372], [4.822, 8.188, 3.929], [3.892, 5.631, 8.421], [2.182, 7.144, 7.774], [0.596, 8.807, 1.139], [4.073, 1.531, 11.271], [0.523, 5.355, 4.234], [10.084, 6.293, 8.975], [6.046, 7.697, 10.541], [4.76, 3.575, 6.879], [8.344, 6.698, 0.065], [10.275, 2.016, 7.72], [1.217, 1.036, 6.607], [3.98, 1.123, 5.681], [2.279, 3.407, 8.53], [7.851, 0.082, 6.876], [4.582, 7.438, 6.592], [3.337, 8.993, 2.004], [4.26, 3.145, 3.947], [6.439, 2.004, 11.02], [8.686, 6.86, 6.895], [8.902, 2.329, 10.01], [5.81, 5.413, 3.351], [2.877, 5.51, 5.735], [11.074, 3.68, 9.546], [5.178, 10.182, 6.112], [1.512, 5.616, 9.771], [11.222, 8.253, 6.588], [10.086, 0.693, 5.491], [7.117, 10.344, 2.454], [2.192, 2.146, 2.233], [4.024, 8.361, 9.046], [2.691, 9.65, 7.164], [8.912, 4.472, 1.704], [0.5, 8.231, 9.435], [2.174, 7.811, 4.175], [8.828, 4.236, 8.136], [7.519, 0.113, 9.583], [10.533, 2.621, 2.612], [7.957, 2.559, 3.262], [6.603, 7.568, 1.824], [9.63, 9.918, 1.945]], "Si": [[3.349, 8.748, 3.634], [3.469, 6.372, 6.894], [9.253, 3.514, 2.974], [7.837, 1.266, 10.607], [10.874, 4.509, 5.162], [7.188, 7.783, 0.392], [10.983, 10.161, 1.062], [8.238, 10.394, 1.277], [1.341, 3.935, 9.694], [11.095, 1.681, 6.345], [9.729, 3.066, 8.826], [5.397, 8.927, 9.762], [9.492, 5.673, 7.634], [4.435, 11.031, 4.992], [8.76, 11.082, 5.615]]}}, "notes_on_the_results": {"known_limit": "Over the 6 cells of amorphous Si₄₀Al₂₅Ge₂₂B₁₃ oxide, 2 of the 29 B atoms have only two neighbours. The learned potential's fast quench often leaves such atoms, so boron's coordination here, and the properties that depend on it, needn't be a real glass's."}, "run_times": ["melt and quench on the learned potential PET-MAD-S 1.6 (with VASP's single points, to correct its pressure), 6 runs (101 to 104 atoms): 4,538 to 8,718 s each on 4 vCPUs (AMD EPYC, Intel Xeon).", "r²SCAN+rVV10 relaxation in VASP, 6 runs (101 to 104 atoms): 668 to 5,391 s each on 16 vCPUs (AMD EPYC, Intel Xeon).", "r²SCAN response to a field in VASP, 4 runs (101 to 104 atoms): 979 to 2,448 s each on 16 vCPUs (AMD EPYC, Intel Xeon).", "r²SCAN response to a field in VASP (again, by damped steps, as the Born charges had missed their sum rule), 2 runs (101 to 104 atoms): 1,166 to 2,370 s each on 16 vCPUs (AMD EPYC, Intel Xeon).", "r²SCAN+rVV10 force constants in VASP, 4 runs (101 to 104 atoms): 956 to 1,632 s each on 16 vCPUs (AMD EPYC, Intel Xeon).", "r²SCAN+rVV10 elastic constants in VASP, 6 runs (101 to 104 atoms): 1,434 to 2,307 s each on 16 vCPUs (AMD EPYC, Intel Xeon).", "HSE06 levels in VASP, 4 runs (101 to 104 atoms): 176 to 245 s each on 16 vCPUs (AMD EPYC, Intel Xeon).", "r²SCAN optical spectrum in VASP, 4 runs (101 to 104 atoms): 424 to 931 s each on 16 vCPUs (AMD EPYC, Intel Xeon)."]}